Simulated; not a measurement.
{"formula": "SrF3", "space_group": "Cmcm", "property": "effective masses", "method": {"name": "r²SCAN without spin–orbit coupling or phonons, as the bare bands' conductivity masses, averaged over each edge's carriers at 300 K", "program": "The DFT code and BoltzTraP2 26.3.1"}, "notes": ["A carrier's mass is the harmonic mean over directions.", "The distance to the next band is the least at one k-point, among the states within 0.1 eV of the edge.", "A density-of-states mass is that of one band with both spins which would hold as many carriers.", "The moments are held in their order, which a real crystal may have lost at 300 K. Another order, even of nearly the same energy, can halve or double a heavy mass.", "Coordinates of k are in the reciprocal axes of the conventional cell.", "The remaining notes are on the crystal's structure and ground state.", "Where the moments lie on non-metals, the gap in r²SCAN can be far narrower than a hybrid functional's.", "r²SCAN can choose the wrong magnetic order, or give one to a crystal that really has none."], "caution": "Some of these results are doubtful; see the notes after them.", "structure": {"cell": {"a": 4.284, "b": 6.989, "c": 7.662}, "sites": [["Sr", "4c", 0, 0.2305, 0.25], ["F", "4c", 0, 0.5733, 0.25], ["F", "8f", 0, 0.122, 0.5675]], "relaxed_in": "r²SCAN", "starting_structure": "a guess, made by putting other elements into another crystal's structure, and relaxing or resizing it with learned potentials"}, "values": {"electron_mass_mₑ": 11, "electron_masses_by_direction_mₑ": {"along c": 4.9, "along b": 22, "along a": 35}, "electron_density_of_states_mass_mₑ": 9.3, "effective_density_of_conduction_states_at_300_K_per_cm3": 7.2e+20, "conduction_bottom_at": "near k = (0.03, 0.61, 0)", "distance_to_the_next_conduction_band_of_its_spin_eV": 0.04, "distance_to_the_conduction_bottom_of_the_other_spin_eV": "over 5", "hole_mass_mₑ": 8.8, "hole_masses_by_direction_mₑ": {"along b": 6.2, "along c": 7.7, "along a": 20}, "hole_density_of_states_mass_mₑ": 13, "effective_density_of_valence_states_at_300_K_per_cm3": 1.1e+21, "valence_top_at": "near k = (0.23, 0.74, 0)", "distance_to_the_next_valence_band_of_its_spin_eV": 0.0, "distance_to_the_valence_top_of_the_other_spin_eV": 0.15}, "ground_state": {"method": "r²SCAN", "program": "dft", "energy_above_hull_meV_per_atom": 58, "magnetic_order": "ferromagnetic", "kind_of_order_is_decided_in_this_method": false}, "notes_on_the_results": {"notes": ["Electrons, whose edge lies at a point near k = (0.03, 0.61, 0): 4.93 mₑ along c, 22.2 along b and 35.0 along a, with a harmonic mean of 10.9. Their density-of-states mass, that of one band with both spins which would hold as many carriers as all their valleys do, is 9.33 mₑ. At the edge's own wavevector, the next band of its spin lies 0.26 eV higher. Among the states within 0.1 eV of the edge, that vertical distance falls to about 0.04 eV. The other spin's edge lies about 6.99 eV higher.", "HSE06 puts the valence top at zone-boundary point k = (0, 1, 0), so the holes' masses may differ from these.", "The gap of these bands, 1.65 eV, is well under HSE06's, 3.05, so their edges may be other states than the real ones, or have other shapes.", "The remaining notes are on the crystal's structure and ground state.", "The crystal's relaxation began in space group Pnma with 16 atoms in the primitive cell, and ended within 0.03 Å of the higher symmetry of space group Cmcm.", "Another structure of this formula, one from the Materials Project in space group P2_1/m, lies 10 meV per atom below the crystal.", "The magnetic order is undecided, since the lowest states are too close to rank with confidence."], "on_the_method": {"known_error": "We have no test on magnets or on bands as narrow as its electrons' and holes', whose masses depend strongly on the functional, and whose real carriers often hop as small polarons."}}, "run_times": {"this_property": ["r²SCAN single point with band energies, 6 runs (8 atoms, 360 k-points, spin-polarised): from 28 s (bands at 2 k-points) to 1.8 min (bands at 320 k-points) on 4 vCPUs (Intel Xeon), summing to 6.5 min.", "BoltzTraP2, band interpolation and Boltzmann transport (8 atoms, 13 bands, 657 irreducible k-points): 34 s on 4 vCPUs (AMD EPYC).", "Together these used 28 vCPU-minutes."]}}